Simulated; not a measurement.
{"formula": "La4In3Sn", "space_group": "Pmm2", "property": "relaxed structure and formation energy", "method": {"name": "r²SCAN", "program": "dft", "known_error": "On alloys and other crystals with few anions or none in our tests, it missed measured formation enthalpies by 0.05 eV per atom and volumes by 1.5% on average. Its competing phases and elements may have used any of our builds. Put on one zero, their energies agreed within 0.13 meV per atom in nine of ten, but about one magnetic run in fifty ended in another state."}, "notes": ["A learned potential took the relaxation's first steps, and DFT finished it. No distortion of lower symmetry was looked for, except any that an order of spins or orbitals brings, so the crystal may be unstable against one.", "The values with spin–orbit coupling rest on a further run, with no atom moved and the spins started along c. All the others leave it out.", "The hull is built from a list of measured and predicted phases of these elements, in the same method. Most of those were relaxed by a learned potential and then loosely by DFT, which in a few left the potential's cell as it was.", "The states at the Fermi level are averaged over about 0.1 eV.", "A label such as La1 counts that element's sites, in the structure's order.", "The formation energy is relative to double hcp La, tetragonal In and grey Sn.", "Our list of phases has no other structure of this formula, so none was compared.", "r²SCAN puts grey tin, the reference for Sn, about 0.1 eV per atom too far below white tin, the metal (against the real difference in Mehl et al., arXiv:2010.07168). So a metal's formation energy can be about 0.1 eV too high for each Sn atom, as our fit to measured intermetallics also finds, with a wide scatter. That changes its energy above the hull only where elemental Sn is a competing phase."], "caution": "Some of these results are doubtful; see the notes after them.", "structure": {"cell": {"a": 4.537, "b": 4.817, "c": 12.086}, "sites": [["La", "1a", 0, 0, 0], ["La", "1b", 0, 0.5, 0.4996], ["La", "1c", 0.5, 0, 0.2769], ["La", "1d", 0.5, 0.5, 0.7773], ["In", "1a", 0, 0, 0.7168], ["In", "1b", 0, 0.5, 0.2169], ["In", "1c", 0.5, 0, 0.5613], ["Sn", "1d", 0.5, 0.5, 0.0598]], "relaxed_in": "r²SCAN", "before_relaxation": {"source": "a guess, made by putting other elements into another crystal's structure, and relaxing or resizing it with learned potentials", "space_group": "Pmm2", "cell": {"a": 4.532, "b": 4.695, "c": 11.936}, "sites": [["La", "1a", 0, 0, 0], ["La", "1b", 0, 0.5, 0.4991], ["La", "1c", 0.5, 0, 0.2804], ["La", "1d", 0.5, 0.5, 0.7772], ["In", "1a", 0, 0, 0.7184], ["In", "1b", 0, 0.5, 0.2188], ["In", "1c", 0.5, 0, 0.5619], ["Sn", "1d", 0.5, 0.5, 0.0585]]}}, "values": {"formation_energy_eV_per_atom": -0.728, "energy_above_hull_meV_per_atom": 16, "cohesive_energy_eV_per_atom": 4.0, "band_gap_eV": 0.0, "states_at_fermi_level_per_eV_per_atom": 0.61, "unenhanced_sommerfeld_coefficient_mJ_per_K2_per_mol_of_atoms": 1.44, "density_g_per_cm3": 6.41, "volume_Å3_per_atom": 33.01, "magnetic_order": "ferromagnetic", "kind_of_order_is_decided_in_this_method": false, "net_moment_μB_per_formula_unit": 1.6, "formation_energy_with_spin_orbit_eV_per_atom": -0.734, "band_gap_with_spin_orbit_eV": 0.0, "states_at_fermi_level_with_spin_orbit_per_eV_per_atom": 0.63, "dimensions_of_bonding": 3, "is_polar": true, "nearest_neighbours_Å": {"In–In": 2.95, "In–Sn": 2.96, "La–In": 3.39, "La–Sn": 3.39}, "neighbours": {"La1": "4 Sn at 3.39 Å, 3 In (1 at 3.42 and 2 at 3.56 Å) and 6 La (2 at 4.04 and 4 at 4.26 Å)", "La2": "7 In (4 at 3.39, 1 at 3.42 and 2 at 3.56 Å) and 6 La (2 at 4.05 and 4 at 4.26 Å)", "La3": "5 In (4 at 3.39 and 1 at 3.44 Å), 2 Sn at 3.56 Å and 6 La (2 at 4.04 and 4 at 4.26 Å)", "La4": "6 In (4 at 3.39 and 2 at 3.55 Å), 1 Sn at 3.41 Å and 6 La (2 at 4.05 and 4 at 4.26 Å)", "In1 and In3": "2 In at 2.95 Å (101° apart) and 7 La at 3.39 to 3.56 Å", "In2": "2 Sn at 2.96 Å (100° apart) and 7 La (4 at 3.39, 1 at 3.42 and 2 at 3.56 Å)", "Sn": "2 In at 2.96 Å (100° apart) and 7 La (4 at 3.39, 1 at 3.41 and 2 at 3.56 Å)"}, "lowest_mixture_of_other_formulas": [{"formula": "LaIn", "space_group": "I4/mmm", "share_of_atoms": 0.542, "formation_energy_eV_per_atom": -0.66, "structure_is_from": "our own calculations"}, {"formula": "La4Sn3", "space_group": "I-43d", "share_of_atoms": 0.292, "formation_energy_eV_per_atom": -0.931, "structure_is_by_analogy": true}, {"formula": "La3In5", "space_group": "Cmcm", "share_of_atoms": 0.167, "formation_energy_eV_per_atom": -0.686, "structure_is_by_analogy": true}], "energy_above_that_mixture_meV_per_atom": 16}, "notes_on_the_results": {"notes": ["The relaxed crystal is itself among the listed phases, one built by analogy with a form of La₄Pb₃Sn.", "The magnetic order is undecided, since the lowest states are too close to rank with confidence. DFT often gives a metal weak moments that the real one lacks, so this one's may not be real."]}, "run_times": {"relaxation_and_ground_state": ["The learned potential PET-MAD, first guess at the structure, which DFT may not use (8 atoms): 13 s on 4 vCPUs (AMD EPYC).", "r²SCAN single point, 6 runs (8 atoms): from 16 s (120 k-points, light settings) to 46 s (120 k-points, spin-polarised, light settings) on 4 vCPUs (AMD EPYC), summing to 3.3 min.", "r²SCAN single point, 12 runs (spin-polarised): from 13 s (16 atoms, 72 k-points, light settings) to 61 s (16 atoms, 160 k-points) on 16 vCPUs (AMD EPYC), summing to 5.9 min.", "r²SCAN relaxation, 2 runs (spin-polarised): 46 s (8 atoms, 168 k-points, 6 steps) and 56 s (16 atoms, 72 k-points, 5 steps) on 16 vCPUs (AMD EPYC).", "r²SCAN single point with band energies (8 atoms, 320 k-points, bands at 177 k-points, spin-polarised): 52 s on 16 vCPUs (AMD EPYC).", "r²SCAN single point with density of states (8 atoms, 72 k-points, 576-point k-mesh for the density of states, spin-polarised): 25 s on 16 vCPUs (AMD EPYC).", "r²SCAN+SOC single point with density of states (8 atoms, 72 k-points, 576-point k-mesh for the density of states): 74 s on 16 vCPUs (AMD EPYC).", "Together these used 2.9 vCPU-hours."]}}